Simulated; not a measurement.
{"formula": "LaCuGe", "space_group": "I4_1md", "property": "relaxed structure and formation energy", "method": {"name": "r²SCAN", "program": "dft", "known_error": "On alloys and other crystals with few anions or none in our tests, it missed measured formation enthalpies by 0.05 eV per atom and volumes by 1.5% on average. Its competing phases and elements may have used any of our builds. Put on one zero, their energies agreed within 0.13 meV per atom in nine of ten, but about one magnetic run in fifty ended in another state."}, "notes": ["A learned potential took the relaxation's first steps, and DFT finished it. No distortion of lower symmetry was looked for, except any that an order of spins or orbitals brings, so the crystal may be unstable against one.", "The hull is built from a list of measured and predicted phases of these elements, in the same method. Most of those were relaxed by a learned potential and then loosely by DFT, which in a few left the potential's cell as it was.", "In our tests the cohesive energies of 22 transition metals missed by 0.4 eV per atom on average, and a compound carries its elements' errors in proportion.", "The states at the Fermi level are averaged over about 0.1 eV.", "The formation energy is relative to double hcp La, fcc Cu and diamond Ge."], "caution": "Some of these results are doubtful; see the notes after them.", "values": {"formation_energy_eV_per_atom": -0.71, "energy_above_hull_meV_per_atom": 34, "cohesive_energy_eV_per_atom": 4.61, "band_gap_eV": 0.0, "states_at_fermi_level_per_eV_per_atom": 0.66, "unenhanced_sommerfeld_coefficient_mJ_per_K2_per_mol_of_atoms": 1.56, "density_g_per_cm3": 6.92, "volume_Å3_per_atom": 22.02, "magnetic_order": "none", "dimensions_of_bonding": 3, "is_polar": true, "nearest_neighbours_Å": {"Cu–Ge": 2.44, "La–Cu": 3.22}, "neighbours": {"La": "6 Cu (2 at 3.22 and 4 at 3.25 Å) and 6 Ge (4 at 3.23 and 2 at 3.26 Å)", "Cu": "3 Ge (2 at 2.44 and 1 at 2.47 Å) and 6 La (2 at 3.22 and 4 at 3.25 Å)", "Ge": "3 Cu (2 at 2.44 and 1 at 2.47 Å) and 6 La (4 at 3.23 and 2 at 3.26 Å)"}, "lowest_mixture_of_other_formulas": [{"formula": "La3Cu4Ge4", "space_group": "Immm", "share_of_atoms": 0.57, "formation_energy_eV_per_atom": -0.681, "structure_is_from": "OQMD"}, {"formula": "La4Ge3", "space_group": "I-43d", "share_of_atoms": 0.294, "formation_energy_eV_per_atom": -0.974, "structure_is_by_analogy": true}, {"formula": "LaCu13", "space_group": "Fm-3c", "share_of_atoms": 0.136, "formation_energy_eV_per_atom": -0.077, "structure_is_from": "the Materials Project"}], "energy_above_that_mixture_meV_per_atom": -25}, "structure": {"cell": {"a": 4.235, "c": 14.731}, "sites": [["La", "4a", 0, 0, 0], ["Cu", "4a", 0, 0, 0.4144], ["Ge", "4a", 0, 0, 0.582]], "relaxed_in": "r²SCAN", "before_relaxation": {"source": "a calculated one from the Alexandria database", "space_group": "I4_1md", "cell": {"a": 4.239, "c": 14.85}, "sites": [["La", "4a", 0, 0, 0], ["Cu", "4a", 0, 0, 0.4149], ["Ge", "4a", 0, 0, 0.582]]}}, "notes_on_the_results": {"notes": ["The crystal lies 34 meV per atom above another structure of this formula, one built by analogy with a form of CeCuGe, in space group P6_3/mmc. That structure has a formation energy of −0.743 eV per atom and 22.0 Å³ per atom, and is listed with 6 atoms in its primitive cell. On its own mesh of k-points, that structure's gap is zero in r²SCAN.", "No lower state came from starting with parallel or opposed spins."]}, "run_times": {"relaxation_and_ground_state": ["The learned potential PET-MAD, first guess at the structure, which DFT may not use (6 atoms): 14 s on 4 vCPUs (AMD EPYC).", "r²SCAN single point, 8 runs (6 atoms): from 9 s (243 k-points, light settings) to 24 s (243 k-points, spin-polarised, light settings) on 4 vCPUs, summing to 2.2 min.", "r²SCAN single point, 2 runs (spin-polarised, light settings): 19 s (12 atoms, 144 k-points) and 41 s (24 atoms, 72 k-points) on 16 vCPUs (AMD EPYC).", "r²SCAN relaxation (6 atoms, 400 k-points, 5 steps): 22 s on 4 vCPUs (Intel Xeon).", "r²SCAN single point with band energies (6 atoms, 400 k-points, bands at 172 k-points): 32 s on 4 vCPUs (Intel Xeon).", "Together these used 30 vCPU-minutes."]}}